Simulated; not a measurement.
{"formula": "AcFePH", "space_group": "P4/nmm", "property": "orbital make-up of the electronic states", "method": {"name": "r²SCAN, with Löwdin's projections of the states", "program": "our DFT code", "known_error": "In our tests on 61 crystals, our DFT code and VASP agreed within 0.05 eV on a centre and 1 point on a share nine times in ten, but another choice of orbitals often changes a share by 10 to 60% of itself, and typically moves a centre by 0.1 eV, or by 0.3 for an early metal's d and 0.7 for a metal's p."}, "notes": ["Our DFT code projects the states on free atoms' orbitals, made orthogonal by Löwdin's method, and our own script averages over energy, so counts and shares are approximate.", "A shell's centre is the mean energy of the middle 80% of its filled states, over all its element's atoms, and its marks are the means around their 10% and 90% points. Its count includes its share of the bonds, so a formally empty shell has one too.", "Energies are from the Fermi level, and states are counted down to −12 eV, or −17 for Ac 6d and P 3p. A shell may have gaps between its marks, so its centre is a mean and needn't be a level. Weight in a distant band can pull a mark far out, and the centre too.", "Densities of states are of both spins, and are converged to about 5%, except beside narrow peaks and in dips. Those at the Fermi level are averaged over about 0.1 eV, so beside a steep edge they take in its tail.", "The rest of the states lies in shells that aren't named, such as most elements' outer s, or in no orbital, as between the atoms. Most metals' empty p shells aren't projected on, so their neighbours' counts and shares take in part of that weight.", "The d shell of Ac is wide enough to take in part of the neighbours' states, so its weight in the filled states and at the Fermi level can be too high.", "The f shell of Ac is empty in the free atom, so its count is mixed in from other states, and its weight in the filled states and at the Fermi level depends much on the projection.", "The values leave out spin–orbit coupling.", "The remaining notes are on the crystal's structure and ground state.", "In square sheets of Fe in tetrahedra, r²SCAN gives moments that are too large, and often a gap. Real crystals with such sheets are mostly metals, with smaller moments or, as in FeSe and LiFeAs, no magnetic order.", "r²SCAN can give a metal moments that are too large, or that the real one lacks, and can choose the wrong order.", "r²SCAN puts the magnetic metals Cr, Fe and Co too low in energy beside many of their compounds, so this crystal's energy above the hull may be too high."], "caution": "The crystal's structure or ground state is in some doubt; see the notes after the results.", "structure": {"origin_choice": 2, "cell": {"a": 3.936, "c": 8.998}, "sites": [["Ac", "2c", 0.25, 0.25, 0.3166], ["Fe", "2a", 0.75, 0.25, 0], ["P", "2c", 0.25, 0.25, 0.8415], ["H", "2b", 0.75, 0.25, 0.5]], "relaxed_in": "r²SCAN", "starting_structure": "a calculated one from the Alexandria database"}, "values": {"filled_shells": {"Ac 6d": {"electrons_per_atom": 2.1, "centre_eV": null, "lower_mark_eV": null, "upper_mark_eV": -0.8}, "Ac 5f": {"electrons_per_atom": 0.5, "centre_eV": -3.46, "lower_mark_eV": -8.7, "upper_mark_eV": -0.7}, "Fe 3d": {"electrons_per_atom": 6.7, "centre_eV": -2.9, "lower_mark_eV": -4.9, "upper_mark_eV": -0.8}, "P 3p": {"electrons_per_atom": 3.9, "centre_eV": -3.81, "lower_mark_eV": -6.0, "upper_mark_eV": -1.3}, "H 1s": {"electrons_per_atom": 1.1, "centre_eV": -4.32, "lower_mark_eV": -5.6, "upper_mark_eV": -3.2}}, "states_at_the_fermi_level_per_eV_per_atom": 0.1, "mean_states_per_eV_per_atom_in_ranges_from_the_fermi_level": {"−1.5 to 0 eV": 0.52, "−0.3 to 0 eV": 0.086, "0 to 0.3 eV": 0.21, "0 to 1.5 eV": 0.51}, "shares_at_the_fermi_level_percent": {"Fe 3d": 43, "Ac 6d": 33, "P 3p": 16, "Ac 5f": 4, "the rest": 4}, "states_at_the_fermi_level_per_eV_per_atom_of_its_element": {"Ac 6d": 0.13, "Ac 5f": 0.017, "Fe 3d": 0.17, "P 3p": 0.064, "H 1s": 0.002}}, "ground_state": {"method": "r²SCAN", "program": "our DFT code", "energy_above_hull_meV_per_atom": 43, "magnetic_order": "ferromagnetic", "kind_of_order_is_decided_in_this_method": false}, "notes_on_the_results": {"notes": ["Part of Ac 6d lies far down, among the s bands, which pull its lower mark down to −10.2 eV, and can pull its centre too, which comes out at −3.91 eV, so neither is given as a value.", "Within 1.5 eV of the Fermi level the density of states, per eV and atom and averaged over about 0.1 eV, is highest (0.91) at −0.80 eV. It stays above half of that from −1.53 to −0.48 eV, which reaches beyond those 1.5 eV. Within 1.5 eV of the Fermi level it is lowest (0.072) at −0.10 eV.", "The remaining notes are on the crystal's structure and ground state.", "The magnetic order is undecided, since the lowest states are too close to rank with confidence."]}, "run_times": {"this_property": ["Our DFT code, r²SCAN single point with density of states (8 atoms, 324 k-points, 2,312-point k-mesh for the density of states, spin-polarised): 40 s on 16 vCPUs (Intel Xeon)."]}}